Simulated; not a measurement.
{"formula": "Np(PO4)F", "space_group": "P2_1/c", "property": "band gap", "method": {"name": "HSE06, without phonons or spin–orbit coupling", "program": "dft", "known_error": "We have no test on such magnets, and in our tests on four magnetic dioxides of actinides HSE06 missed the measured gap by 0.3 eV on average."}, "notes": ["Spin–orbit coupling, which is left out, splits a partly filled f shell, and may change this gap markedly.", "Coordinates of k are in the reciprocal axes of the conventional cell.", "The remaining notes are on the crystal's structure and ground state.", "A partly filled 5f shell has several states in r²SCAN, and a calculation can end in one that is up to 0.1 eV per atom above the lowest, with another gap and another ranking of the magnetic orders. An order of the 5f electrons can distort a crystal far more here than it really does: in our tests it strained a cubic one by 3.5%.", "The ground state's moments on neptunium are the spins alone, without the orbital moments that spin–orbit coupling brings. The real moments on neptunium, and their order, may be quite different, or they may vanish.", "r²SCAN puts the filled 5f levels of neptunium too high and the empty ones too low, so the real gap may be much wider than r²SCAN's, as it was by 1.5 to 2 eV in our tests of three dioxides.", "r²SCAN can choose the wrong magnetic order, or give one to a crystal that really has none."], "structure": {"cell": {"a": 6.959, "b": 6.319, "c": 8.659, "beta": 91.7}, "sites": [["Np", "4e", 0.2477, 0.1515, 0.4464], ["P", "4e", 0.2556, 0.6834, 0.6047], ["O", "4e", 0.0794, 0.6745, 0.0628], ["O", "4e", 0.2555, 0.6152, 0.7721], ["O", "4e", 0.2627, 0.0058, 0.9957], ["O", "4e", 0.4256, 0.6638, 0.0741], ["F", "4e", 0.2273, 0.1917, 0.7138]], "relaxed_in": "r²SCAN", "starting_structure": "a calculated one from the Materials Project"}, "values": {"band_gap_eV": 3.65, "gap_type": "indirect", "valence_top_at": "zone-boundary point k = (0.5, 0.5, 0)", "conduction_bottom_at": "Γ", "least_direct_gap_eV": 3.69, "least_direct_gap_at": "zone-boundary point k = (0.5, 0.5, 0)", "band_gap_with_spin_orbit_eV": null}, "ground_state": {"method": "r²SCAN", "program": "dft", "energy_above_hull_meV_per_atom": 0, "band_gap_eV": 1.45, "band_gap_with_spin_orbit_eV": 1.4, "magnetic_order": "antiferromagnetic"}, "notes_on_the_results": {"notes": ["HSE06 with spin–orbit coupling isn't set up here for magnets. The change that the coupling makes in r²SCAN would leave a gap of 3.59 eV, but what it does to this partly filled shell there needn't hold in HSE06.", "The remaining notes are on the crystal's structure and ground state.", "The crystal's relaxation began in space group Pnma with 28 atoms in the primitive cell, and didn't keep that symmetry."]}, "run_times": {"this_property": ["HSE06 single point with band energies, 2 runs (28 atoms, 24 k-points, bands at 4 k-points, spin-polarised): 14 to 16 min each on 16 vCPUs (AMD EPYC).", "PBEsol+U single point, with its SCF unconverged (28 atoms, 8 k-points, spin-polarised): 70 s on 4 vCPUs (AMD EPYC).", "PBEsol+U single point, 2 runs (28 atoms, 8 k-points, spin-polarised): 18 s to 2.8 min each on 4 vCPUs (AMD EPYC).", "PBEsol+U search for the lowest filling of the orbitals (28 atoms, 8 k-points, spin-polarised, light settings): 3.7 min on 4 vCPUs (AMD EPYC).", "Together these used 8.5 vCPU-hours."]}}